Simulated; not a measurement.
{"formula": "CaY2", "space_group": "I4/mmm", "property": "optical response and colour of a metal", "method": {"name": "r²SCAN", "program": "dft", "known_error": "In our tests on 21 metals, its reflectance near 633 nm missed the measured one by 4 percentage points in the median, but by 19 to 28 in copper, TiN and AuAl₂, and in an earlier test by 38 in VN."}, "notes": ["The spectrum is that of independent particles, without local fields or spin–orbit coupling. The free electrons' damping isn't calculated, but taken as 0.1 eV. The transitions between bands are smeared by 0.1 eV, and their lifetimes, which would smooth peaks and dips, are left out.", "A reflectance is a flat surface's at normal incidence, and the colour is that of its mirror reflection in daylight. They and ε are means over polarisations. The film is free-standing and has that mean ε, and the sunlight is AM1.5G. The sphere is far smaller than the wavelength, and a value for a range is a mean over photon energy.", "These are the figures of the magnetic order that is given, and can change much with that order. The plasma energy and colour can be far off if the moments are false.", "The lowest plasmon is taken as the first energy at which ε₁ rises through zero with an ε₂ under 2, or under 5 if that zero is sharp. The strongest peak of energy loss can lie far higher. Over 8 eV ε₁ often grazes zero, so the plasmon can be many eV wide, and another zero could have counted. Its energy hasn't been tested against measurement.", "The remaining notes are on the crystal's structure and ground state.", "r²SCAN can give a metal moments that are too large, or that the real one lacks, and can choose the wrong order."], "caution": "The crystal's structure or ground state is in some doubt; see the notes after the results.", "values": {"unscreened_plasma_energy_of_free_electrons_eV": 2.38, "least_unscreened_plasma_energy_over_polarisations_eV": 1.68, "polarisation_of_plasmon_and_onset": "across c", "lowest_plasmon_eV": 10.27, "interband_onset_eV": null, "reflectance_percent": {"450 nm": 57, "550 nm": 59, "633 nm": 60, "650 nm": 60}, "permittivity_at_633_nm": {"ε1": -6.5, "ε2": 15}, "interband_ε2": {"0.5 eV": 49, "0.75 eV": 31, "1 eV": 31, "1.25 eV": 32, "1.5 eV": 22, "2 eV": 15, "3 eV": 5.1, "5 eV": 3.0}, "plasmonic_quality_−ε1/ε2_at_633_nm": 0.43, "colour_CIELAB": {"L*": 81, "a*": 0, "b*": 2, "C*": 2}, "sunlight_absorbed_by_an_opaque_piece_percent": 41, "daylight_through_a_10_nm_film_percent": 34, "width_of_hyperbolic_range_eV": 0.0, "absorption_of_a_small_sphere_in_water_um2_per_um3": {"400 to 700 nm": 30, "700 to 1350 nm": 5.7}, "mean_interband_ε2_from_800_to_2500_nm": 32}, "structure": {"cell": {"a": 3.78, "c": 15.215}, "sites": [["Ca", "2a", 0, 0, 0], ["Y", "4e", 0, 0, 0.3227]], "relaxed_in": "r²SCAN", "starting_structure": "a calculated one from the Alexandria database"}, "ground_state": {"method": "r²SCAN", "program": "dft", "energy_above_hull_meV_per_atom": 96, "magnetic_order": "ferromagnetic"}, "notes_on_the_results": {"notes": ["The free electrons' plasma energy is 2.38 eV (2.7 across c and 1.7 along c). The plasmon is given for light polarised across c, where the crystal conducts best. That polarisation's ε₁ first rises through zero at 0.42 eV, but with an ε₂ of 52 that is too damped to count as a plasmon. The lowest zero that is sharp, or has little loss, is the plasmon at 10.27 eV. By axis, the lowest plasmons are: none under 8 eV (a zero at 0.42 eV is too damped) across c and 5.78 eV (a zero at 0.14 eV is too damped) along c.", "Up to 8 eV, the mean ε₂ of the transitions between bands has a local peak of 4.7 at 6.9 eV. For light polarised across c, the ε₂ of the transitions between bands is already over 1 at 0.3 eV, the lowest energy that is looked at, so no onset is given. A clear window, in which it stays under 1 just above the plasmon, is looked for only where the plasmon lies under 5 eV.", "Between 0.5 and 5 eV, a small sphere of it in water absorbs with its most prominent peak at 4.02 eV, where its cross-section for each volume is 117 μm² per μm³ and ε is −2.3 + 3.0i for the polarisation that absorbs most. The sphere's plasmon needs ε₁ near −3.5 and a small ε₂.", "From 5.46 eV to 5.78 eV, ε₁ is negative for one polarisation and positive for another, and that is the widest of several such stretches. But to count as hyperbolic it has to be larger in size than ε₂ in both, and no such range is 0.05 eV wide. Within that stretch it comes nearest at 5.60 eV, where ε is 0.44 + 2.6i across c and −0.66 + 1.7i along c.", "The remaining notes are on the crystal's structure and ground state.", "Another structure of this formula, one built by analogy in space group C2/m, lies 43 meV per atom below the crystal."]}, "run_times": {"this_property": ["r²SCAN single point with independent-particle optics (3 atoms, 1,944 k-points, 62 bands, k·p interpolation between the k-points, spin-polarised): 63 s on 4 vCPUs (AMD EPYC)."]}}